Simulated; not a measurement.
{"series": "Core levels after adsorption of NO on metals with adsorbed O", "what_changes": "the metal, with its usual cover of O", "about": "These values are gathered from the members' own records, and the series may have further members that aren't given here. A pair of members is compared in the methods that have both. The methods disagree on it if two put it in opposite orders, each by more than any stated margin, and it's otherwise too close to tell if one is within that margin. Signs are counted likewise. A percentage is null where the mean size is within the margin. Agreement between methods doesn't show that they're right.", "quantities": [{"quantity": "O 1s binding energy from the Fermi level, in eV", "methods_and_checks": ["Plane-wave PAW DFT in VASP 6.6.1, as the difference of total energies with and without a core hole, corrected on a surface for the hole's periodic images. Each functional takes the same structure, which r²SCAN+rVV10 in our DFT code relaxed, mostly from a learned potential's proposal. Each element's binding energies are tied to one measured line, so the functionals' agreement on their size shows little, and it's their changes between members that test them. The runs have a frozen core, and on our test molecules r²SCAN's 2p shifts of Al, Si, P and S were on average 6 to 7% larger than all-electron PySCF's, by up to 0.6 eV, and some metals' were off by as large a share or more. A small shift whose initial- and final-state parts nearly cancel can be off by a larger one. A member with unlike atoms of an element gives the sort that its note names. Unless the quantity names an element, that atom can be of another element from one member to the next, as the one that binds comes first. Outside metals each face has its own zero, its vacuum level, so a change of binding energy between faces includes that of their potentials, and spectra wouldn't show it as it stands. Members can differ in their site and coverage, and their own records have the known errors."], "members": [{"member": "Mo(110), with half a layer of O in threefold hollows (2×1)", "note": "1s of O in NO, bonded to N, and to Mo of the surface", "r²SCAN": 530.93, "RPBE": 530.99, "PBEsol": 531.15}, {"member": "Ru(0001), with a quarter layer of O in hcp hollows (2×2)", "note": "1s of O in NO, bonded to N", "r²SCAN": 532.2, "RPBE": 532.22, "PBEsol": 532.32}, {"member": "Ir(111), with a quarter layer of O in fcc hollows (2×2)", "note": "1s of O in NO, bonded to N", "r²SCAN": 532.77, "RPBE": 532.74, "PBEsol": 532.85}], "agreement": {"margin": 0.1, "all methods": {"on_each_member's_sign": {"agree": 3, "disagree": 0}, "on_each_pair's_order": {"agree": 3, "disagree": 0}}, "RPBE against r²SCAN": {"on_each_member's_sign": {"agree": 3, "disagree": 0}, "on_each_pair's_order": {"agree": 3, "disagree": 0}, "mean_difference": 0.0167, "mean_absolute_difference_as_percent_of_the_mean_size": 0.0, "mean_absolute_difference_in_changes_between_members_as_percent_of_their_mean_size": 4.9}, "PBEsol against r²SCAN": {"on_each_member's_sign": {"agree": 3, "disagree": 0}, "on_each_pair's_order": {"agree": 3, "disagree": 0}, "mean_difference": 0.14, "mean_absolute_difference_as_percent_of_the_mean_size": 0.0, "mean_absolute_difference_in_changes_between_members_as_percent_of_their_mean_size": 7.6}}}, {"quantity": "N 1s binding energy from the Fermi level, in eV", "methods_and_checks": ["Plane-wave PAW DFT in VASP 6.6.1, as the difference of total energies with and without a core hole, corrected on a surface for the hole's periodic images. Each functional takes the same structure, which r²SCAN+rVV10 in our DFT code relaxed, mostly from a learned potential's proposal. Each element's binding energies are tied to one measured line, so the functionals' agreement on their size shows little, and it's their changes between members that test them. The runs have a frozen core, and on our test molecules r²SCAN's 2p shifts of Al, Si, P and S were on average 6 to 7% larger than all-electron PySCF's, by up to 0.6 eV, and some metals' were off by as large a share or more. A small shift whose initial- and final-state parts nearly cancel can be off by a larger one. A member with unlike atoms of an element gives the sort that its note names. Unless the quantity names an element, that atom can be of another element from one member to the next, as the one that binds comes first. Outside metals each face has its own zero, its vacuum level, so a change of binding energy between faces includes that of their potentials, and spectra wouldn't show it as it stands. Members can differ in their site and coverage, and their own records have the known errors."], "members": [{"member": "Mo(110), with half a layer of O in threefold hollows (2×1)", "note": "1s of N in NO, bonded to O, and to 3 Mo of the surface", "r²SCAN": 398.2, "RPBE": 398.3, "PBEsol": 398.52}, {"member": "Ru(0001), with a quarter layer of O in hcp hollows (2×2)", "note": "1s of N in NO, bonded to O, and to Ru of the surface", "r²SCAN": 400.32, "RPBE": 400.19, "PBEsol": 400.4}, {"member": "Ir(111), with a quarter layer of O in fcc hollows (2×2)", "note": "1s of N in NO, bonded to O, and to Ir of the surface", "r²SCAN": 400.82, "RPBE": 400.63, "PBEsol": 400.85}], "agreement": {"margin": 0.1, "all methods": {"on_each_member's_sign": {"agree": 3, "disagree": 0}, "on_each_pair's_order": {"agree": 3, "disagree": 0}}, "RPBE against r²SCAN": {"on_each_member's_sign": {"agree": 3, "disagree": 0}, "on_each_pair's_order": {"agree": 3, "disagree": 0}, "mean_difference": -0.0733, "mean_absolute_difference_as_percent_of_the_mean_size": 0.0, "mean_absolute_difference_in_changes_between_members_as_percent_of_their_mean_size": 11.1}, "PBEsol against r²SCAN": {"on_each_member's_sign": {"agree": 3, "disagree": 0}, "on_each_pair's_order": {"agree": 3, "disagree": 0}, "mean_difference": 0.143, "mean_absolute_difference_as_percent_of_the_mean_size": 0.0, "mean_absolute_difference_in_changes_between_members_as_percent_of_their_mean_size": 11.1}}}, {"quantity": "shift from the substrate's own line, of a surface atom that the species has changed, in eV", "methods_and_checks": ["Plane-wave PAW DFT in VASP 6.6.1, as the difference of total energies with and without a core hole, corrected on a surface for the hole's periodic images. Each functional takes the same structure, which r²SCAN+rVV10 in our DFT code relaxed, mostly from a learned potential's proposal. Each element's binding energies are tied to one measured line, so the functionals' agreement on their size shows little, and it's their changes between members that test them. The runs have a frozen core, and on our test molecules r²SCAN's 2p shifts of Al, Si, P and S were on average 6 to 7% larger than all-electron PySCF's, by up to 0.6 eV, and some metals' were off by as large a share or more. A small shift whose initial- and final-state parts nearly cancel can be off by a larger one. A member with unlike atoms of an element gives the sort that its note names. Unless the quantity names an element, that atom can be of another element from one member to the next, as the one that binds comes first. Outside metals each face has its own zero, its vacuum level, so a change of binding energy between faces includes that of their potentials, and spectra wouldn't show it as it stands. Members can differ in their site and coverage, and their own records have the known errors."], "members": [{"member": "Mo(110), with half a layer of O in threefold hollows (2×1)", "note": "3d5/2 of surface Mo bonded to O and 10 Mo, and to N of the species", "r²SCAN": 0.17, "RPBE": 0.13, "PBEsol": 0.12}, {"member": "Ru(0001), with a quarter layer of O in hcp hollows (2×2)", "note": "3d5/2 of surface Ru bonded to 9 Ru, and to N of the species", "r²SCAN": 0.39, "RPBE": 0.36, "PBEsol": 0.34}, {"member": "Ir(111), with a quarter layer of O in fcc hollows (2×2)", "note": "4f7/2 of surface Ir bonded to 9 Ir, and to N of the species", "r²SCAN": 0.84, "RPBE": 0.78, "PBEsol": 0.77}], "agreement": {"margin": 0.1, "all methods": {"on_each_member's_sign": {"agree": 3, "disagree": 0}, "on_each_pair's_order": {"agree": 3, "disagree": 0}}, "RPBE against r²SCAN": {"on_each_member's_sign": {"agree": 3, "disagree": 0}, "on_each_pair's_order": {"agree": 3, "disagree": 0}, "mean_difference": -0.0433, "mean_absolute_difference_as_percent_of_the_mean_size": 9.3, "mean_absolute_difference_in_changes_between_members_as_percent_of_their_mean_size": 4.5}, "PBEsol against r²SCAN": {"on_each_member's_sign": {"agree": 3, "disagree": 0}, "on_each_pair's_order": {"agree": 3, "disagree": 0}, "mean_difference": -0.0567, "mean_absolute_difference_as_percent_of_the_mean_size": 12.1, "mean_absolute_difference_in_changes_between_members_as_percent_of_their_mean_size": 3.0}}}]}